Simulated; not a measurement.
{"formula": "Cs6ZnFeO5", "space_group": "Cm", "property": "magnetic ordering temperature, exchange couplings and magnons", "method": {"name": "r²SCAN+U+rVV10 (U = 2.5 eV on Fe) fit to collinear orders' energies, with a classical Monte Carlo", "program": "The DFT code and UppASD 6.0.2", "known_error": "On oxides and fluorides with a U it was mostly too low, and came within a quarter of the measured ordering temperature for 7 of 9 in our first test but only 1 of 11 in a second, where it gave 0.1 to 2 times the measured one, and it was far too high for a ferromagnetic iodide."}, "notes": ["These values belong to the calculated collinear order, which may well not be the real one, and another order would have others.", "The couplings are from the energies of collinear orders, with the relaxed crystal held. 10 runs were made, in cells of up to 26 atoms. The k-meshes have 16 to 18 points.", "The Curie–Weiss temperature is much rougher than an ordering temperature, and can have the wrong sign where couplings compete.", "A coupling's neighbours are the number of such pairs that an atom of its first site has, on average.", "With the same couplings, quantum spins S would have mean-field and Curie–Weiss temperatures (S + 1)/S times as large as these classical ones.", "With a U the couplings and magnons may still be too strong. Classical spins order too low, which can hide that in the temperature.", "The remaining notes are on the crystal's structure and ground state.", "In our tests on oxides, the gap in r²SCAN with a U missed measured ones by 0.5 eV on average, and was about as often too wide as too narrow.", "r²SCAN+U+rVV10 can choose the wrong magnetic order, or give one to a crystal that really has none."], "caution": "Some of these results are doubtful; see the notes after them.", "values": {"neel_temperature_K": 0.75, "mean_field_temperature_K": 1.8, "curie_weiss_temperature_K": -1.8, "model_keeps_the_order": true, "magnon_bandwidth_meV": 0.23, "fastest_magnon_speed_km_per_s": 0.19, "mean_spins_with_what_they_induce_μB": {"Fe": 4.0}, "chief_couplings": [{"pair": "Fe–Fe", "distance_Å": 7.23, "neighbours": 2, "spins": "opposed", "J_meV": -0.13}, {"pair": "Fe–Fe", "distance_Å": 7.39, "neighbours": 2, "spins": "opposed", "J_meV": -0.1}]}, "structure": {"cell": {"a": 7.392, "b": 12.234, "c": 7.233, "beta": 95.4}, "sites": [["Cs", "2a", 0, 0, 0], ["Cs", "2a", 0.294, 0, 0.628], ["Cs", "4b", 0.1308, 0.2584, 0.3187], ["Cs", "4b", 0.1409, 0.2883, 0.8185], ["Zn", "2a", 0.436, 0, 0.1439], ["Fe", "2a", 0.8298, 0, 0.5105], ["O", "2a", 0.6008, 0, 0.3657], ["O", "4b", 0.3429, 0.1322, 0.0439], ["O", "4b", 0.4401, 0.3694, 0.5929]], "relaxed_in": "r²SCAN+U+rVV10 (U = 2.5 eV on Fe)", "starting_structure": "a calculated one from the Open Quantum Materials Database"}, "ground_state": {"method": "r²SCAN+U+rVV10", "program": "dft", "energy_above_hull_meV_per_atom": 8, "magnetic_order": "antiferromagnetic", "kind_of_order_is_decided_in_this_method": false}, "notes_on_the_results": {"notes": ["They are fitted to E = −Σ J e·e over pairs of unit vectors, so a positive J favours parallel spins. There are 3 couplings, out to 7.4 Å, which take in those of longer bonds. Of the couplings, 1 is too small to tell from none, and taken as none. The fit misses the energies by 0.02 meV per spin, where those energies span 0.49 meV per spin. So large a misfit could hide weak couplings that matter, so the results are rough.", "All of one atom's couplings add up to: Fe +0.46 meV. In such a sum each counts as positive where it favours this order. In the model, parallel spins lie 0.46 meV per spin above this order, with the structure held.", "In the model this order is stable against every small turn, so no spiral, canting or other order lies lower.", "In one direction its order has next to no stiffness, since its layers or chains are hardly coupled or since couplings cancel, and a lone layer or chain of such spins never quite orders. So the Monte Carlo's figure is only an estimate: the temperature at which the order spreads across the finite sample that was simulated, or across one of its layers. Whether and where the real crystal orders would depend on its anisotropy and on quantum fluctuations, which are left out.", "The magnons are from linear spin-wave theory without anisotropy. The long waves' speed in the slowest direction couldn't be settled.", "The remaining notes are on the crystal's structure and ground state.", "The magnetic order is undecided, since the lowest states are too close to rank with confidence. The spins lie 7.1 Å or more apart and hardly couple, so they would be paramagnetic at all but the lowest temperatures.", "The gap depends on the order: in r²SCAN+U+rVV10 and on the same k-points, another state, with a net moment of 4.0 μB per formula unit, has a gap that is 0.14 eV narrower."]}, "run_times": {"this_property": ["r²SCAN+U+rVV10 single point, 10 runs (26 atoms, spin-polarised): from 14 s (18 k-points) to 97 s (16 k-points) on 16 vCPUs (Intel Xeon), summing to 5.2 min.", "UppASD, classical Heisenberg Monte Carlo temperature scan with the model's ground state and spin waves (2 spins and 4 couplings per cell, supercells of some thousands of spins): 31 s on 16 vCPUs (AMD EPYC).", "Together these used 92 vCPU-minutes."]}}